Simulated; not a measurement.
{"material": "amorphous SiO₂/largely crystalline HfO₂ with an oxide layer of 75% Nb and 25% Ac", "family": "dipole layers between amorphous silica and largely crystalline hafnia", "design": {"dopant": "Ac", "codopant": "Nb", "share": 75}, "added_cations_1e14_per_cm2": {"Ac": 1.81, "Nb": 5.44}, "method": "Learned potentials made this structure. NEP89 quenched the two films, and PET-MAD relaxed them, and then, with every mass set to 25 u, melted the middle of the stack at 5000 K, held it at 3200 K for 4.5 ps, cooled it to 1400 K in 9 ps and then to 100 K, and relaxed it. r²SCAN at 500 eV (PAW, Γ point, dipole correction) then relaxed it for up to 12 steps, towards 0.12 eV/Å. Atoms tagged 0 stayed where the potentials put them, and those tagged 2 moved as one body. The undoped stacks' and crystalline oxides' values were calculated beforehand in the DFT code, with the same PAW files. A threshold shift is the vacuum step of a blank, which is the same stack with a layer of HfO₂, less this stack's.", "check_against_measurements": "This method missed its check: for six elements, differences between mean shifts were 0.32 V off, where 0.25 was allowed and predicting no change gives 0.44. That supports a large change's direction, and not its size. The other quantities are unchecked. No measured shift was compared for Ac. No measured shift was compared for Nb.", "limits": "There is no silicon channel, gate metal or fixed charge, and the layer was put at the interface by hand. The potentials have no explicit long-range electrostatics. PET-MAD's energies favour large dipoles more than r²SCAN's do, so it probably exaggerates differences between layers. The slab's free faces can set its gap. The melt's height is fixed by an assumed volume for each oxide, which the added thickness mostly repeats.", "note": "This is one small glass. Its step scatters from glass to glass by 0.6 to 1.2 V, depending on the layer, so only the mean of many is a prediction. A state's shares are as the DFT code divides it among the atoms, and another division would give other shares.", "zero_of_the_shifts": "The blank only adds HfO₂ to HfO₂, which should shift nothing, yet its vacuum step lies 0.26 ± 0.05 V from that of the stack with no layer, for an unknown cause. So the zero of these shifts is unsure by about that much, and those from the blank were mostly more negative than the measured ones. This layer's mean shift is negative from the blank and positive from the stack with no layer, so the calculation doesn't show which way it moves a threshold.", "threshold_shift_of_all_cells_V": {"mean": -0.181, "standard_error": 0.074, "cells": 128, "mean_from_the_stack_with_no_layer": 0.084}, "r2SCAN": {"vacuum_step_hafnia_less_silica_eV": -1.46, "slab_gap_eV": 3.022, "highest_filled_state_shares": {"O": 0.94, "Si": 0.03, "Hf": 0.0, "Ac": 0.01, "Nb": 0.02}, "lowest_empty_state_shares": {"O": 0.31, "Si": 0.01, "Hf": 0.01, "Ac": 0.0, "Nb": 0.67}, "threshold_shift_V": -0.166, "largest_force_left_eV_per_angstrom": 0.112, "dopants": {"Ac": {"effective_coordination_number": 6.49, "oxygen_bond_angstrom": 2.592, "share_of_its_oxygens_on_Si": 0.36, "share_of_its_oxygens_on_Hf": 0.29}, "Nb": {"effective_coordination_number": 4.25, "oxygen_bond_angstrom": 1.905, "share_of_its_oxygens_on_Si": 0.29, "share_of_its_oxygens_on_Hf": 0.38}}, "Si_O_Si_bridges": 44, "oxygens_on_one_Si": 8, "O_O_bonds": 0}, "structure_from_the_learned_potentials": {"cell_angstrom": [10.5, 10.5, 30.0], "elements": "O O O Si O Si Si Si O O O O O O Si O Si Si O O O O O O Si O Si O O Si Si Si O Si O O O Si Si O O O O O O O O Si O O O Si O Si O O O O O O Si O Si O Si O Si O Si O Si O O O O O O O Hf O O O O O O Hf Hf Hf O Hf O Hf O O Hf O O O O O O O O O O Hf O O Hf O O O O Hf O Hf Hf O O O O Hf O Hf O O Hf O O O Hf Hf O O Hf Hf Hf Hf O Hf Hf O O Hf O Ac O O O O O O Nb O O O Nb O Nb O Nb Nb O O Ac O O O Nb O", "tags": "10100011111111100111100011000101010111110011101110101110000000100111000011211211212212221111122212121121122211221111222221211221111121222221222111111111111111111111111111", "positions_angstrom": [[5.954, 7.59, 11.519], [4.009, 0.845, 5.857], [2.614, 10.368, 12.565], [4.506, 9.771, 5.972], [3.148, 3.468, 6.324], [2.521, 4.906, 6.92], [2.588, 6.066, 9.531], [9.029, 2.983, 9.356], [5.354, 9.944, 12.419], [2.003, 3.475, 14.828], [1.726, 3.184, 12.141], [10.435, 9.794, 12.579], [1.768, 7.494, 9.28], [4.791, 3.405, 14.909], [4.066, 0.41, 12.171], [4.399, 2.02, 8.217], [7.486, 9.611, 6.163], [3.963, 2.151, 9.756], [3.021, 10.448, 15.906], [2.466, 2.731, 9.743], [7.949, 9.247, 11.876], [7.993, 0.663, 6.022], [10.472, 0.589, 6.406], [8.596, 8.468, 5.749], [6.385, 9.146, 11.455], [6.354, 5.306, 10.475], [9.773, 7.464, 6.304], [3.448, 8.718, 5.26], [9.188, 4.302, 8.434], [1.274, 10.111, 13.487], [3.411, 1.947, 6.919], [6.398, 3.765, 10.943], [0.634, 7.739, 5.415], [1.346, 3.492, 10.588], [2.069, 1.305, 7.577], [9.868, 7.701, 17.35], [9.432, 7.243, 12.848], [9.468, 8.642, 11.982], [1.885, 4.214, 13.365], [7.726, 3.073, 10.317], [2.666, 6.396, 6.212], [0.243, 10.16, 8.802], [10.024, 8.266, 10.496], [5.022, 3.132, 10.444], [1.499, 5.075, 10.232], [9.349, 5.873, 6.232], [6.096, 9.72, 9.953], [10.047, 6.123, 13.856], [0.073, 6.835, 15.217], [8.902, 1.745, 8.3], [3.968, 0.781, 10.599], [9.834, 4.478, 6.945], [3.854, 6.35, 10.494], [5.639, 2.627, 13.689], [10.366, 2.914, 10.278], [1.863, 9.152, 7.1], [10.144, 7.732, 7.881], [6.03, 9.548, 5.39], [9.42, 3.087, 6.14], [0.948, 4.583, 7.094], [9.185, 1.55, 6.7], [3.348, 5.159, 8.278], [5.442, 6.634, 10.328], [7.209, 9.273, 7.726], [2.166, 7.961, 5.986], [4.456, 1.724, 13.065], [0.366, 8.446, 9.137], [6.392, 3.526, 12.572], [1.078, 0.036, 7.462], [4.611, 9.432, 7.569], [5.838, 8.989, 8.524], [5.655, 7.423, 8.912], [8.272, 4.463, 20.941], [2.528, 5.996, 16.14], [1.62, 4.432, 24.687], [3.046, 4.146, 20.332], [5.922, 6.361, 18.904], [4.059, 0.923, 24.737], [9.705, 0.972, 19.347], [5.758, 7.892, 21.06], [1.655, 2.685, 22.731], [5.639, 2.757, 18.982], [1.619, 0.932, 24.684], [6.872, 7.926, 24.688], [8.294, 7.94, 20.854], [5.497, 4.426, 23.214], [0.248, 4.428, 23.212], [8.165, 6.175, 24.312], [3.377, 6.249, 19.166], [7.094, 2.686, 20.586], [3.233, 9.653, 18.924], [1.929, 6.179, 20.614], [0.594, 6.196, 19.193], [4.062, 4.425, 24.738], [5.496, 0.924, 23.215], [9.309, 0.928, 24.74], [5.768, 9.63, 19.11], [1.657, 9.676, 22.73], [7.504, 5.861, 16.547], [9.312, 4.427, 24.737], [9.02, 0.985, 17.442], [0.561, 4.453, 21.103], [9.628, 2.679, 22.922], [8.25, 10.42, 15.342], [7.434, 3.293, 16.857], [8.163, 9.674, 24.313], [9.633, 9.68, 22.924], [4.38, 2.674, 22.924], [7.126, 9.662, 20.616], [3.062, 1.132, 20.352], [6.907, 6.177, 22.728], [9.631, 6.177, 22.918], [2.996, 8.01, 20.884], [4.63, 4.634, 19.182], [6.101, 0.831, 17.189], [9.755, 4.402, 19.447], [8.162, 2.676, 24.315], [4.381, 9.674, 22.922], [6.908, 9.671, 22.731], [6.871, 4.429, 24.684], [1.621, 7.925, 24.681], [4.582, 0.818, 19.003], [1.658, 6.173, 22.725], [9.764, 7.9, 19.393], [9.993, 4.448, 17.291], [4.382, 6.174, 22.922], [0.246, 0.93, 23.214], [5.734, 0.955, 20.925], [0.549, 0.869, 21.098], [5.744, 4.538, 20.927], [1.875, 9.727, 20.554], [1.786, 2.64, 20.686], [9.313, 7.925, 24.734], [0.533, 7.954, 21.06], [0.248, 7.926, 23.209], [5.5, 7.924, 23.215], [2.912, 6.174, 24.31], [2.911, 2.676, 24.313], [4.061, 7.924, 24.738], [7.22, 6.197, 20.609], [2.913, 9.673, 24.312], [6.905, 2.675, 22.732], [6.868, 0.925, 24.684], [4.421, 8.017, 19.434], [4.35, 7.817, 17.345], [9.4, 2.31, 15.485], [8.273, 0.874, 20.797], [0.679, 5.258, 13.11], [0.491, 2.652, 19.218], [6.948, 8.394, 16.71], [9.095, 5.045, 14.649], [4.89, 4.64, 17.072], [5.908, 6.883, 16.839], [3.802, 2.06, 17.331], [5.141, 6.505, 15.11], [0.99, 0.987, 14.342], [9.346, 6.008, 16.554], [0.942, 1.637, 16.892], [2.378, 1.618, 15.876], [3.265, 5.102, 13.395], [5.808, 2.73, 16.598], [3.807, 5.197, 15.226], [8.6, 6.125, 19.048], [8.412, 9.572, 18.911], [1.823, 8.368, 16.542], [8.526, 2.749, 19.208], [1.558, 8.827, 14.372], [6.681, 2.024, 14.764], [7.649, 10.191, 16.983], [0.486, 9.679, 19.085]]}, "structure_after_r2SCAN": {"cell_angstrom": [10.5, 10.5, 30.0], "elements": "O O O Si O Si Si Si O O O O O O Si O Si Si O O O O O O Si O Si O O Si Si Si O Si O O O Si Si O O O O O O O O Si O O O Si O Si O O O O O O Si O Si O Si O Si O Si O Si O O O O O O O Hf O O O O O O Hf Hf Hf O Hf O Hf O O Hf O O O O O O O O O O Hf O O Hf O O O O Hf O Hf Hf O O O O Hf O Hf O O Hf O O O Hf Hf O O Hf Hf Hf Hf O Hf Hf O O Hf O Ac O O O O O O Nb O O O Nb O Nb O Nb Nb O O Ac O O O Nb O", "tags": "10100011111111100111100011000101010111110011101110101110000000100111000011211211212212221111122212121121122211221111222221211221111121222221222111111111111111111111111111", "positions_angstrom": [[5.9, 7.699, 11.534], [4.009, 0.845, 5.857], [2.603, 10.569, 12.601], [4.506, 9.771, 5.972], [3.148, 3.468, 6.324], [2.521, 4.906, 6.92], [2.598, 6.099, 9.518], [9.033, 2.987, 9.354], [5.352, 10.082, 12.436], [1.885, 3.733, 14.815], [1.686, 3.377, 12.149], [10.417, 10.054, 12.416], [1.787, 7.531, 9.265], [4.768, 3.849, 14.792], [4.071, 0.573, 12.234], [4.399, 2.02, 8.217], [7.486, 9.611, 6.163], [3.978, 2.245, 9.75], [2.932, 10.764, 15.818], [2.467, 2.796, 9.756], [7.919, 9.402, 11.787], [7.993, 0.663, 6.022], [10.472, 0.589, 6.406], [8.596, 8.468, 5.749], [6.34, 9.256, 11.446], [6.417, 5.415, 10.488], [9.773, 7.464, 6.304], [3.448, 8.718, 5.26], [9.188, 4.302, 8.434], [1.187, 10.383, 13.432], [3.411, 1.947, 6.919], [6.414, 3.862, 10.898], [0.634, 7.739, 5.415], [1.332, 3.564, 10.577], [2.069, 1.305, 7.577], [9.592, 8.269, 17.246], [9.395, 7.523, 12.879], [9.456, 8.846, 11.922], [1.754, 4.447, 13.351], [7.722, 3.114, 10.301], [2.666, 6.396, 6.212], [0.243, 10.16, 8.802], [10.02, 8.308, 10.489], [5.024, 3.288, 10.365], [1.466, 5.137, 10.184], [9.349, 5.873, 6.232], [6.025, 9.768, 9.93], [9.918, 6.381, 13.891], [-0.013, 7.078, 15.25], [8.902, 1.745, 8.3], [4.02, 0.928, 10.659], [9.834, 4.478, 6.945], [3.862, 6.36, 10.493], [5.585, 2.891, 13.698], [10.369, 2.935, 10.279], [1.863, 9.152, 7.1], [10.144, 7.732, 7.881], [6.03, 9.548, 5.39], [9.42, 3.087, 6.14], [0.948, 4.583, 7.094], [9.185, 1.55, 6.7], [3.348, 5.159, 8.278], [5.444, 6.697, 10.354], [7.209, 9.273, 7.726], [2.166, 7.961, 5.986], [4.45, 1.89, 13.138], [0.368, 8.46, 9.133], [6.384, 3.657, 12.521], [1.078, 0.036, 7.462], [4.611, 9.432, 7.569], [5.838, 8.989, 8.524], [5.655, 7.423, 8.912], [8.072, 5.033, 20.896], [2.392, 6.324, 16.078], [1.429, 5.001, 24.623], [2.856, 4.675, 20.248], [5.73, 6.878, 18.832], [3.868, 1.492, 24.673], [9.519, 1.537, 19.273], [5.567, 8.431, 21.008], [1.464, 3.254, 22.667], [5.448, 3.298, 18.925], [1.428, 1.501, 24.62], [6.681, 8.495, 24.624], [8.101, 8.488, 20.778], [5.306, 4.995, 23.15], [0.057, 4.997, 23.148], [7.974, 6.744, 24.248], [3.195, 6.792, 19.148], [6.887, 3.235, 20.532], [3.041, 10.185, 18.874], [1.72, 6.747, 20.542], [0.424, 6.794, 19.084], [3.871, 4.994, 24.674], [5.305, 1.493, 23.151], [9.118, 1.497, 24.676], [5.566, 10.163, 19.08], [1.466, 10.245, 22.666], [7.284, 6.408, 16.458], [9.121, 4.996, 24.674], [8.802, 1.581, 17.402], [0.374, 5.026, 21.033], [9.437, 3.248, 22.858], [8.273, 10.805, 15.318], [7.275, 3.855, 16.815], [7.972, 10.244, 24.249], [9.442, 10.249, 22.86], [4.189, 3.244, 22.86], [6.935, 10.219, 20.555], [2.86, 1.682, 20.275], [6.716, 6.746, 22.665], [9.44, 6.746, 22.854], [2.798, 8.572, 20.836], [4.439, 5.17, 19.112], [6.004, 1.337, 17.19], [9.557, 4.94, 19.402], [7.971, 3.246, 24.251], [4.19, 10.243, 22.858], [6.717, 10.24, 22.667], [6.68, 4.998, 24.621], [1.43, 8.494, 24.617], [4.39, 1.343, 18.926], [1.467, 6.742, 22.662], [9.561, 8.461, 19.316], [9.794, 4.948, 17.294], [4.191, 6.743, 22.858], [0.055, 1.499, 23.15], [5.545, 1.512, 20.883], [0.355, 1.434, 21.038], [5.541, 5.095, 20.868], [1.683, 10.289, 20.482], [1.599, 3.192, 20.618], [9.122, 8.494, 24.67], [0.329, 8.499, 20.999], [0.058, 8.495, 23.146], [5.309, 8.493, 23.151], [2.722, 6.743, 24.246], [2.72, 3.245, 24.249], [3.87, 8.493, 24.674], [7.022, 6.748, 20.536], [2.722, 10.242, 24.248], [6.714, 3.244, 22.668], [6.678, 1.494, 24.621], [4.228, 8.561, 19.39], [4.124, 8.294, 17.305], [9.307, 2.796, 15.407], [8.082, 1.42, 20.727], [0.445, 5.375, 13.152], [0.312, 3.202, 19.143], [6.681, 8.942, 16.678], [8.853, 5.426, 14.682], [4.707, 5.11, 16.994], [5.686, 7.406, 16.753], [3.656, 2.475, 17.242], [4.936, 7.008, 15.019], [0.894, 1.28, 14.25], [9.132, 6.499, 16.564], [0.814, 1.868, 16.873], [2.237, 1.907, 15.834], [3.063, 5.421, 13.342], [5.696, 3.208, 16.559], [3.695, 5.618, 15.143], [8.412, 6.661, 18.964], [8.222, 10.12, 18.847], [1.643, 8.738, 16.533], [8.336, 3.311, 19.189], [1.36, 9.094, 14.332], [6.609, 2.362, 14.822], [7.544, 10.672, 16.91], [0.288, 10.215, 19.034]]}, "run_times": ["melt and quench of 2 cells with the learned potential PET-MAD, 64 runs (170 atoms): 3,037 to 6,193 s each on 4 vCPUs (AMD EPYC, Intel Xeon).", "r²SCAN relaxation, 128 runs (170 atoms): 350 to 2,711 s each on 16 vCPUs (AMD EPYC, Intel Xeon).", "HSE06 single point, 4 runs (170 atoms): 1,071 to 3,193 s each on 16 vCPUs (AMD EPYC, Intel Xeon)."]}